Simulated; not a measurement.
{"title": "Si in place of Ge, by its depth in Cl-covered Ge(001)-2×1", "sort": "surface segregation", "process": "epitaxy on Ge from the vapour, or its doping, pretreatment or contamination", "equation": "Si (deep) + Ge (shallow) → Si (shallow) + Ge (deep)", "surface": "Cl-covered Ge(001)-2×1: rows of dimers, four to a cell. Each dangling bond bears Cl.", "series": [{"series": "surface segregation, as the cover changes (dopant: Si; crystal: Ge; face: (001)-2×1; in a cell of four dimers)", "what_changes": "the cover", "here": "Cl"}, {"series": "surface segregation, as the dopant changes (crystal: Ge; face: (001)-2×1; cover: Cl; in a cell of four dimers)", "what_changes": "the dopant", "here": "Si"}, {"series": "surface segregation, as the face changes (dopant: Si; crystal: Ge; cover: Cl)", "what_changes": "the face", "here": "(001)-2×1, in a cell of four dimers"}], "method": {"slab": "The slab has 14 atomic layers, and was built at the bulk's r²SCAN+rVV10 lattice constants. Its lowest two layers are held, as is the underside's ending of H. The top's reconstruction and cover were chosen, and weren't tested against others. The dopant was relaxed from the lattice's sites. No other form, such as an interstitial, was searched for. For this record DFT relaxed all but the 32 held atoms of the slab's 136 (Ge₁₁₁SiH₁₆Cl₈), in a periodic cell of 11.31 by 11.31 Å at 90° (1.28 nm²) that is 35 Å high.", "dft": "Plane-wave PAW DFT in our DFT code, with a cutoff of 510 eV (around which the plane waves fade out), a 2×2 mesh of k-points shifted from Γ by 0.5 and 0.5 of a step, Gaussian smearing of 0.02 eV and a dipole correction. Structures were converged on r²SCAN+rVV10's own forces, to 0.03 eV/Å unless a doubt says otherwise, by our optimiser, in which a learned potential only chooses the next point. Each energy is then a single point with a search for lower electronic states, magnetic ones included. The values in HSE06-D3(BJ), rev-vdW-DF2 and RPBE are such single points on r²SCAN+rVV10's structures, and not those methods' own minima or saddles. RPBE has no dispersion term, so can put a state that dispersion binds, as it does a large adsorbed molecule, far too high.", "search": "Each slab was relaxed by DFT from the built lattice, with no search for rebuilt forms, so a lower form may exist."}, "known_errors": ["This sort of step missed our check against measurements. Against 6 measured segregation enthalpies on Si(001) and Ge(001), r²SCAN+rVV10 was off by 0.29 eV on average (53% of their mean size), and too low in 4. On the same structures the error was 0.30 eV (53%) in HSE06-D3(BJ), 0.26 eV (47%) in rev-vdW-DF2, 0.28 eV (51%) in RPBE. Of 9 differences over 0.3 eV between those cases, r²SCAN+rVV10 had the right sign in 8, and was off by 0.39 eV (72%) on average. The references are all one laboratory's, from growth that may not have reached equilibrium, and no compound was checked.", "On our structures, mostly of non-metals, VASP's single points repeated 133 of r²SCAN+rVV10's barriers to 0.008 eV on average (1% of their mean size), and 159 reaction energies to 0.012 eV (1%). A finer k-mesh moved such values by under 0.01 eV on average (under 1%), and by 0.17 eV at most.", "Segregation energies can depend more on the k-mesh than that average, where the dopant gives a carrier. A dopant can also give its carrier to the surface's own states, and its energy then needn't have levelled off by the deep reference's layer.", "Energies are electronic ones, extrapolated to no smearing, with no zero-point, thermal or entropy terms and no spin–orbit coupling. They hold for this slab and coverage, and the slab's size wasn't varied for this case."], "values": [{"quantity": "segregation energy to the top atomic layer", "definition": "The neutral slab's energy with the Si atom there, less that with it in the ninth atomic layer, so it's negative where the shallower site is favoured. There is one Si atom to 128 Å² of the face, so neither state is the dilute bulk's. In a covered site the Si atom starts bonded to that site's Cl.", "eV": {"r²SCAN+rVV10": -0.36, "HSE06-D3(BJ)": -0.34, "rev-vdW-DF2": -0.33, "RPBE": -0.31}, "agreement": "The slab's 3 methods with dispersion agree on the sign, and span 0.03 eV, or 8% of r²SCAN+rVV10's value. RPBE, without dispersion, has the same sign as r²SCAN+rVV10."}, {"quantity": "segregation energy to the second atomic layer", "definition": "As for the value before, at this site.", "eV": {"r²SCAN+rVV10": 0.03, "HSE06-D3(BJ)": 0.02, "rev-vdW-DF2": 0.03, "RPBE": 0.02}, "agreement": "The slab's 3 methods with dispersion agree on the sign, and span 0.01 eV."}, {"quantity": "segregation energy to the third atomic layer (between the dimer rows)", "definition": "As for the value before, at this site.", "eV": {"r²SCAN+rVV10": 0.02, "HSE06-D3(BJ)": 0.03, "rev-vdW-DF2": 0.03, "RPBE": 0.03}, "agreement": "The slab's 3 methods with dispersion agree on the sign, and span 0.01 eV."}, {"quantity": "segregation energy to the third atomic layer (under a dimer row)", "definition": "As for the value before, at this site.", "eV": {"r²SCAN+rVV10": -0.01, "HSE06-D3(BJ)": -0.03, "rev-vdW-DF2": -0.02, "RPBE": -0.03}, "agreement": "The slab's 3 methods with dispersion agree on the sign, and span 0.02 eV."}, {"quantity": "segregation energy to the fourth atomic layer (between the dimer rows)", "definition": "As for the value before, at this site.", "eV": {"r²SCAN+rVV10": 0.04, "HSE06-D3(BJ)": 0.04, "rev-vdW-DF2": 0.04, "RPBE": 0.04}, "agreement": "The slab's 3 methods with dispersion agree on the sign, and span 0.00 eV. RPBE, without dispersion, has the same sign as r²SCAN+rVV10."}, {"quantity": "segregation energy to the fourth atomic layer (under a dimer row)", "definition": "As for the value before, at this site.", "eV": {"r²SCAN+rVV10": -0.04, "HSE06-D3(BJ)": -0.04, "rev-vdW-DF2": -0.04, "RPBE": -0.04}, "agreement": "The slab's 3 methods with dispersion agree on the sign, and span 0.00 eV. RPBE, without dispersion, has the same sign as r²SCAN+rVV10."}, {"quantity": "segregation energy to the sixth atomic layer", "definition": "As for the value before, at this site.", "eV": {"r²SCAN+rVV10": 0.0, "HSE06-D3(BJ)": 0.0, "rev-vdW-DF2": 0.0, "RPBE": 0.0}, "agreement": "The slab's 3 methods with dispersion span 0.00 eV."}], "states": {"about": "All of these are r²SCAN+rVV10's, unless a key names another method. An atom's number is its place in the cell, and a bonded neighbour is any atom within about 1.3 times the sum of the covalent radii, which at a saddle can be a mere contact. Bader's charges are left out where their basins were doubtful, and on a slab with covalent bonds between like atoms, where their signs can mislead. Löwdin's are on another scale, and are too positive by the electrons that their orbitals miss, as their mean shows. A slab's gap and edges are those of the whole thin slab at its k-points, surface states and underside included, so they aren't the material's own. Those points omit Γ, so they can overstate even the slab's gap, and serve only to compare states. The dipole is the whole cell's, and is positive where its positive end is on top.", "each": [{"state": "Si in the top atomic layer", "formula": "Ge₁₁₁SiH₁₆Cl₈", "forms_relaxed_by_dft": 1, "bonded_neighbours_Å": {"Si6": "Cl135 2.04, Ge13 2.40, Ge12 2.40, Ge8 2.47"}, "loewdin_charges_e": {"Si6": 0.44, "mean of all atoms": 0.03}, "gap_eV": {"r²SCAN+rVV10": 1.01, "HSE06-D3(BJ)": 1.38}, "band_edges_from_the_vacuum_eV": {"r²SCAN+rVV10": {"highest_filled": -6.1, "lowest_empty": -5.09}, "HSE06-D3(BJ)": {"highest_filled": -6.33, "lowest_empty": -4.95}}, "dipole_e_Å": -0.98, "positions_Å": "Si6 6.17 6.17 25.20; Ge8 7.92 7.92 25.20; Ge12 7.12 4.35 23.96; Ge13 4.35 7.12 23.96; Cl135 5.68 5.67 27.12"}, {"state": "Si in the second atomic layer", "formula": "Ge₁₁₁SiH₁₆Cl₈", "forms_relaxed_by_dft": 1, "bonded_neighbours_Å": {"Si12": "Ge4 2.41, Ge6 2.41, Ge22 2.41, Ge20 2.42"}, "loewdin_charges_e": {"Si12": 0.09, "mean of all atoms": 0.03}, "gap_eV": {"r²SCAN+rVV10": 1.01, "HSE06-D3(BJ)": 1.38}, "band_edges_from_the_vacuum_eV": {"r²SCAN+rVV10": {"highest_filled": -6.17, "lowest_empty": -5.17}, "HSE06-D3(BJ)": {"highest_filled": -6.4, "lowest_empty": -5.03}}, "dipole_e_Å": -1.04, "positions_Å": "Ge4 8.97 3.36 25.17; Ge6 6.19 6.14 25.17; Si12 7.15 4.32 23.92; Ge20 5.68 2.85 22.68; Ge22 8.48 5.65 22.41"}, {"state": "Si in the third atomic layer (between the dimer rows)", "formula": "Ge₁₁₁SiH₁₆Cl₈", "forms_relaxed_by_dft": 1, "bonded_neighbours_Å": {"Si20": "Ge9 2.42, Ge12 2.42, Ge26 2.43, Ge27 2.43"}, "loewdin_charges_e": {"Si20": 0.15, "mean of all atoms": 0.03}, "gap_eV": {"r²SCAN+rVV10": 1.0, "HSE06-D3(BJ)": 1.37}, "band_edges_from_the_vacuum_eV": {"r²SCAN+rVV10": {"highest_filled": -6.17, "lowest_empty": -5.17}, "HSE06-D3(BJ)": {"highest_filled": -6.4, "lowest_empty": -5.03}}, "dipole_e_Å": -1.03, "positions_Å": "Ge9 4.20 1.37 23.92; Ge12 7.11 4.28 23.93; Si20 5.66 2.83 22.65; Ge26 7.05 1.43 21.23; Ge27 4.26 4.22 21.23"}, {"state": "Si in the third atomic layer (under a dimer row)", "formula": "Ge₁₁₁SiH₁₆Cl₈", "forms_relaxed_by_dft": 1, "bonded_neighbours_Å": {"Si22": "Ge30 2.39, Ge28 2.39, Ge14 2.41, Ge12 2.41"}, "loewdin_charges_e": {"Si22": 0.11, "mean of all atoms": 0.03}, "gap_eV": {"r²SCAN+rVV10": 1.0, "HSE06-D3(BJ)": 1.37}, "band_edges_from_the_vacuum_eV": {"r²SCAN+rVV10": {"highest_filled": -6.16, "lowest_empty": -5.17}, "HSE06-D3(BJ)": {"highest_filled": -6.39, "lowest_empty": -5.02}}, "dipole_e_Å": -1.03, "positions_Å": "Ge12 7.16 4.33 23.91; Ge14 9.81 6.98 23.91; Si22 8.49 5.66 22.40; Ge28 9.88 4.27 21.04; Ge30 7.09 7.05 21.04"}, {"state": "Si in the fourth atomic layer (between the dimer rows)", "formula": "Ge₁₁₁SiH₁₆Cl₈", "forms_relaxed_by_dft": 1, "bonded_neighbours_Å": {"Si27": "Ge38 2.43, Ge35 2.43, Ge21 2.43, Ge20 2.43"}, "loewdin_charges_e": {"Si27": 0.14, "mean of all atoms": 0.03}, "gap_eV": {"r²SCAN+rVV10": 1.0, "HSE06-D3(BJ)": 1.37}, "band_edges_from_the_vacuum_eV": {"r²SCAN+rVV10": {"highest_filled": -6.17, "lowest_empty": -5.17}, "HSE06-D3(BJ)": {"highest_filled": -6.4, "lowest_empty": -5.03}}, "dipole_e_Å": -1.03, "positions_Å": "Ge20 5.63 2.85 22.63; Ge21 2.85 5.63 22.63; Si27 4.24 4.24 21.20; Ge35 2.88 2.88 19.73; Ge38 5.60 5.60 19.73"}, {"state": "Si in the fourth atomic layer (under a dimer row)", "formula": "Ge₁₁₁SiH₁₆Cl₈", "forms_relaxed_by_dft": 1, "bonded_neighbours_Å": {"Si30": "Ge24 2.39, Ge22 2.39, Ge38 2.39, Ge40 2.39"}, "loewdin_charges_e": {"Si30": 0.14, "mean of all atoms": 0.03}, "gap_eV": {"r²SCAN+rVV10": 1.0, "HSE06-D3(BJ)": 1.37}, "band_edges_from_the_vacuum_eV": {"r²SCAN+rVV10": {"highest_filled": -6.17, "lowest_empty": -5.17}, "HSE06-D3(BJ)": {"highest_filled": -6.4, "lowest_empty": -5.03}}, "dipole_e_Å": -1.03, "positions_Å": "Ge22 8.46 5.68 22.38; Ge24 5.68 8.46 22.38; Si30 7.07 7.07 21.03; Ge38 5.65 5.65 19.72; Ge40 8.49 8.49 19.72"}, {"state": "Si in the sixth atomic layer", "formula": "Ge₁₁₁SiH₁₆Cl₈", "forms_relaxed_by_dft": 1, "bonded_neighbours_Å": {"Si44": "Ge52 2.40, Ge36 2.41, Ge38 2.41, Ge54 2.42"}, "loewdin_charges_e": {"Si44": 0.14, "mean of all atoms": 0.03}, "gap_eV": {"r²SCAN+rVV10": 1.0, "HSE06-D3(BJ)": 1.37}, "band_edges_from_the_vacuum_eV": {"r²SCAN+rVV10": {"highest_filled": -6.17, "lowest_empty": -5.17}, "HSE06-D3(BJ)": {"highest_filled": -6.4, "lowest_empty": -5.03}}, "dipole_e_Å": -1.03, "positions_Å": "Ge36 8.43 2.82 19.68; Ge38 5.65 5.60 19.68; Si44 7.05 4.22 18.29; Ge52 5.68 2.85 16.87; Ge54 8.46 5.63 16.93"}, {"state": "Si in the ninth atomic layer", "formula": "Ge₁₁₁SiH₁₆Cl₈", "forms_relaxed_by_dft": 1, "bonded_neighbours_Å": {"Si70": "Ge59 2.40, Ge77 2.41, Ge76 2.41, Ge62 2.41"}, "loewdin_charges_e": {"Si70": 0.14, "mean of all atoms": 0.03}, "gap_eV": {"r²SCAN+rVV10": 1.0, "HSE06-D3(BJ)": 1.37}, "band_edges_from_the_vacuum_eV": {"r²SCAN+rVV10": {"highest_filled": -6.17, "lowest_empty": -5.18}, "HSE06-D3(BJ)": {"highest_filled": -6.4, "lowest_empty": -5.03}}, "dipole_e_Å": -1.03, "positions_Å": "Ge59 4.27 4.27 15.42; Ge62 7.05 7.05 15.46; Si70 5.66 5.66 14.05; Ge76 7.05 4.27 12.66; Ge77 4.27 7.05 12.66"}]}, "run_times": ["r²SCAN+rVV10 relaxation in our DFT code, with the learned potential PET-MAD choosing the steps, 8 runs (136 atoms): 147 to 213 s each on 16 vCPUs (AMD EPYC, Intel Xeon).", "r²SCAN+rVV10 single point in our DFT code, with a search for lower electronic states, 8 runs (136 atoms): 295 to 651 s each on 16 vCPUs (AMD EPYC, Intel Xeon).", "rev-vdW-DF2 single point in our DFT code, with a search for lower electronic states, 8 runs (136 atoms): 311 to 457 s each on 16 vCPUs (AMD EPYC).", "RPBE single point in our DFT code, with a search for lower electronic states, 8 runs (136 atoms): 378 to 434 s each on 16 vCPUs (AMD EPYC, Intel Xeon).", "HSE06-D3(BJ) single point in our DFT code, with a search for lower electronic states, 8 runs (136 atoms): 37 to 41 s each on one H200."]}